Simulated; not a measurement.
{"step": "Zn(C2H5)(acac)* → Zn(acac)* + C2H5*", "abbreviations": {"acac": "acetylacetonate, C5H7O2"}, "face": "Mo(110)", "about": "Part of a network of reactions for the thermal atomic layer deposition of Mo on itself. The slab was cut from the crystal at rev-vdW-DF2's lattice (a = 3.149 Å), and is 6.7 Å thick, with its lowest 50% of atoms held. In rev-vdW-DF2's tests of this slab with Cl, CO and an adatom, a finer k-mesh than the energies' moved an energy of adsorption by up to 0.03 eV (1.5%), a wider cell (where the site was the same) by 0.02 eV (0.8%), and more held layers by 0.02 eV (0.9%), where the percentages are of those energies' mean size. ", "method": "Plane-wave PAW DFT in our DFT code. rev-vdW-DF2 made the structures and vibrations, from starts that learned potentials proposed, and r²SCAN+rVV10, optB88-vdW and RPBE are single points on those structures. optB88-vdW is close kin to rev-vdW-DF2, so their agreement shows little, and RPBE has no dispersion, so it binds large fragments too weakly. A star marks what is adsorbed. Each fragment is alone in its cell on a clean face, where a film that grows is crowded and rough. Energies are electronic, with no zero-point energy unless they say so. The slab is Mo100, with its lowest 50 atoms held, in a cell of 1.75 nm² by 25 Å, with a dipole correction. Its k-mesh is 2×2 shifted for structures and 3×3 for energies, which are extrapolated from a Gaussian smearing of 0.2 eV. Each energy had a search for lower electronic states. rev-vdW-DF2's also tested for a magnet, and the other methods have spin only where it found one. Wavenumbers are with the slab held still, so by the reduced mass the stretch of a bond to one of its atoms is too low, by up to about half where that atom is much the lighter. Reactants and products are each at their lowest found, and apart, from runs that aren't among those timed here. Free molecules and solids were relaxed in rev-vdW-DF2 too, in cells and meshes of their own, and each method has one cutoff for them and the slab. Atoms count as bonded within 1.22 times the sum of their covalent radii plus 0.1 Å, and hollows of different stacking aren't told apart.", "search": "The learned potential PET-MAD began 18 scans and 40 guesses with the bonds half made, and refined the lowest, which it also tried at 24 other places. Another learned potential climbed from 32 copies of the lowest tops. DFT tried 4 of the lowest paths, and a lower one may exist. Moves between sites and conformers are taken to be faster than the step. One calculator jumped between all these structures, which is the likely cause of any warning on its trajectory's energy.", "known_errors": ["Against 15 barriers of small molecules on Ru, Rh, Ir and NiAl, derived from measurements (three are those of functionals that match molecular beams, one of them RPBE), the mean absolute error was 0.41 eV (46% of the mean size) in rev-vdW-DF2, 0.50 (55%) in r²SCAN+rVV10, 0.35 (39%) in optB88-vdW and 0.16 (18%) in RPBE. On average rev-vdW-DF2 put the 7 from the gas 0.56 eV (77%) too low, the 5 splittings on the surface 0.29 eV (31%) too low and the 3 recombinations 0.28 eV (22%) too high. In rev-vdW-DF2, 29 differences between them of over 0.2 eV (0.87 on average) were 58% off, and 86% had the right sign. So rev-vdW-DF2 missed our pass mark (0.2 eV and 25%, with differences under 50% off and 85% right in sign). RPBE met it. Trends between faces are barely tested. No measured case had a halogen, a precursor or a large ligand, or was on Mo or a silicide.", "In all 26 whole reactions that were checked against tabulated enthalpies (of metal halides, carbonyls and RuO₄), all four methods put the way from the gaseous precursor to the film too far uphill, by a mean 1.6 to 1.9 eV a molecule (47% to 57% of the mean size). Their spread doesn't show this error, and how it's shared among the steps is unknown.", "A random 162 steps were searched again on PET-MAD alone, about three times as hard and from another seed. In rev-vdW-DF2 its top was over 0.1 eV lower (about 14% of a typical barrier) in 24, and that much higher in 11. Only 10 of the lower ones were converged saddles that lead to the products, and those were at most 0.5 eV lower.", "As a test of the program alone, VASP made r²SCAN+rVV10 single points on the same structures for 1099 steps of smaller fragments without spin. Its barriers differed from our DFT code's by a mean 0.004 eV (0.6% of their mean size), and by at most 0.03."], "outcome": "The top is a saddle that was converged on DFT's forces, with a negative curvature along its mode. DFT relaxations from its two sides gave the structures before and after it. Those could stop at 0.05 eV/Å, so either may be a shelf and no true minimum.", "top_above_the_reactants_eV": {"rev-vdW-DF2": 0.4, "r²SCAN+rVV10": 0.39, "optB88-vdW": 0.46, "RPBE": 0.84, "range": "0.45 eV, 86% of their mean size (0.07 eV without RPBE)"}, "top_above_the_free_molecule_eV": {"rev-vdW-DF2": -3.12, "r²SCAN+rVV10": -3.57, "optB88-vdW": -2.97, "RPBE": -0.33, "range": "3.24 eV, 130% of their mean size (0.60 eV without RPBE)", "signs": "agree"}, "rates": {"about": "By transition-state theory, at kT/h over the highest in free energy of the top and the two sides, with no tunnelling, diffusion or count of equivalent paths. Where two fragments meet, a constant is per site, and is to be multiplied by both coverages. The adsorbate's atoms vibrate harmonically on a rigid slab, with imaginary modes and those under 50 cm⁻¹ raised to that, which understates the entropy of what is loosely bound.", "°C": [200, 300, 400], "forward": {"rev-vdW-DF2_zero_point_change_to_the_top_eV": -0.05, "rev-vdW-DF2_prefactor_over_the_top_at_300_°C_per_s": "1.8e+11", "log10_rate_constant_per_s": {"rev-vdW-DF2": [7.5, 8.2, 8.6], "r²SCAN+rVV10": [7.6, 8.3, 8.7], "optB88-vdW": [6.9, 7.6, 8.2], "RPBE": [2.9, 4.3, 5.3], "range": [4.7, 4.0, 3.4], "range_without_RPBE": [0.7, 0.7, 0.5]}}, "from_the_gas": {"about": "Of an ideal gas that is trapped at every collision, and then either leaves or takes this step, on 15 sites a nm².", "collisions_per_site_and_s_at_10_Pa": [5800.0, 5300.0, 4900.0], "log10_chance_per_collision": {"rev-vdW-DF2": [0.0, 0.0, 0.0], "r²SCAN+rVV10": [0.0, 0.0, 0.0], "optB88-vdW": [0.0, 0.0, 0.0], "RPBE": [-4.1, -4.9, -5.4], "range": [4.1, 4.9, 5.4], "range_without_RPBE": [0.0, 0.0, 0.0]}}}, "in_rev-vdW-DF2": {"apart": {"Zn(C2H5)(acac)*": "Zn to 3 Mo; H to 1 Mo (×2); C to 2 Mo; O to 1 Mo (×2); C to 1 Mo (×2); C to 3 Mo", "C2H5*": "C to 3 Mo; H to 1 Mo (×3); C to 1 Mo"}, "along_the_path": {"before": {"eV_against_the_top_on_the_structures_mesh": -0.42, "parting_Zn1–C2_Å": 1.98, "bonded": "Zn to 3 Mo; H to 1 Mo (×2); C to 2 Mo; O to 1 Mo (×2); C to 1 Mo (×2); C to 3 Mo"}, "top": {"eV_against_the_top_on_the_structures_mesh": 0.0, "parting_Zn1–C2_Å": 2.25, "bonded": "Zn to 3 Mo; C to 1 Mo (×4); H to 1 Mo (×2); O to 1 Mo (×2); C to 3 Mo"}, "after": {"eV_against_the_top_on_the_structures_mesh": -0.87, "parting_Zn1–C2_Å": 3.61, "bonded": "Zn to 3 Mo; C to 3 Mo (×2); H to 1 Mo (×4); C to 1 Mo (×4); O to 1 Mo (×2)"}}, "at_the_top": {"bonds_to_the_slab_Å": {"Zn1–Mo(s)": [2.57, 2.71, 2.71], "C2–Mo(s)": [2.45], "H8–Mo(s)": [2.12], "C13–Mo(s)": [2.53], "O14–Mo(s)": [2.12], "C15–Mo(s)": [2.27], "C17–Mo(s)": [2.5, 2.62, 2.64], "C18–Mo(s)": [2.58], "H20–Mo(s)": [2.04], "O22–Mo(s)": [2.02]}, "own_bonds_Å": {"Zn1–C2": 2.25, "C2–C5": 1.52, "C9–C13": 1.5, "Zn1–O14": 2.1, "C13–O14": 1.37, "C13–C15": 1.42, "C15–C17": 1.46, "C17–C18": 1.51, "C18–H20": 1.16, "C17–O22": 1.38}, "bader_charge_e": -1.54, "bader_charges_e": {"Zn1": 0.43, "C2": -0.33, "C5": -0.02, "C9": -0.01, "C13": 0.43, "O14": -1.14, "C15": -0.17, "C17": 0.34, "C18": -0.05, "O22": -1.07}, "work_function_eV": {"clean": 4.84, "with_it": 4.02}, "d_band_centre_of_the_bonded_atoms_when_clean_eV": -0.2, "largest_move_of_a_slab_atom_Å": 0.15, "wavenumbers_cm-1": "37i 88 92 108 117 133 155 165 179 180 190 217 224 234 254 288 309 313 343 357 379 421 439 461 511 568 608 699 819 843 862 924 928 966 981 988 1024 1058 1148 1148 1186 1207 1256 1292 1299 1328 1350 1366 1378 1389 1418 1472 1491 1516 2279 2560 2567 2688 2901 2930 2940 2957 3003 3035 3038 3070", "structure_Å": "Zn1 0.00 0.00 2.07; C2 0.43 2.16 2.52; H3 1.52 2.31 2.63; H4 0.18 1.54 3.43; C5 -0.32 3.47 2.74; H6 -1.41 3.37 2.60; H7 -0.15 3.91 3.74; H8 0.09 4.30 2.08; C9 -3.14 -3.08 2.78; H10 -4.20 -3.28 2.99; H11 -2.54 -3.21 3.70; H12 -2.73 -3.92 2.13; C13 -2.91 -1.70 2.22; O14 -1.58 -1.39 2.13; C15 -3.93 -0.73 2.36; H16 -4.86 -1.05 2.84; C17 -3.81 0.70 2.07; C18 -4.91 1.56 2.64; H19 -4.47 2.31 3.32; H20 -5.51 2.24 1.92; H21 -5.68 0.97 3.15; O22 -2.57 1.30 2.10; Mo(s) -1.39 -1.12 0.03; Mo(s) 1.40 -1.03 0.00; Mo(s) 0.47 1.61 0.13; Mo(s) -0.46 4.15 0.04; Mo(s) -4.14 -1.04 0.12; Mo(s) -5.04 1.55 0.06; Mo(s) -2.28 1.54 0.12"}}, "notes": ["Zn(acac)* has no energy, as it relaxed to Zn* + acac*.", "Whatever has over nine atoms other than H is in a wider cell than the rest. Each energy is taken against its own cell's clean slab.", "No barrier was sought between the gas and its adsorbed state."], "run_times": ["a search for a fragment's poses with the learned potential PET-MAD (122 atoms): 1,194 s on 16 vCPUs (AMD EPYC).", "a search for a step's saddles with the learned potential PET-MAD (122 atoms): 1,316 s on 16 vCPUs (AMD EPYC).", "rev-vdW-DF2 search for a saddle and its ends in our DFT code, with the learned potential PET-MAD choosing the steps, 2 runs (122 atoms): 1,213 to 7,265 s each on 16 vCPUs (AMD EPYC, Intel Xeon).", "rev-vdW-DF2 relaxation of a slab in our DFT code (100 atoms): 112 s on 16 vCPUs (AMD EPYC).", "rev-vdW-DF2 single point on a slab in our DFT code, with a search for lower electronic states, 3 runs (100 to 122 atoms): 64 to 983 s each on 16 vCPUs (AMD EPYC, Intel Xeon).", "r²SCAN+rVV10 single point on a slab in our DFT code, with a search for lower electronic states, 2 runs (100 to 122 atoms): 253 to 346 s each on 16 vCPUs (AMD EPYC).", "optB88-vdW single point on a slab in our DFT code, with a search for lower electronic states, 2 runs (100 to 122 atoms): 78 to 215 s each on 16 vCPUs (AMD EPYC, Intel Xeon).", "RPBE single point on a slab in our DFT code, with a search for lower electronic states, 2 runs (100 to 122 atoms): 63 to 100 s each on 16 vCPUs (AMD EPYC).", "searches for saddles and their ends with a learned potential, and not DFT (122 atoms): 43 s on one shared H100.", "rev-vdW-DF2 force constants of an adsorbate by finite differences in our DFT code, 4 runs (122 atoms): 1,266 to 5,272 s each on 16 vCPUs (AMD EPYC, Intel Xeon)."]}